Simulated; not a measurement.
{"formula": "Ga3VO7", "space_group": "R3m", "property": "spontaneous polarisation and its reversal", "method": {"name": "r²SCAN, by the Berry phase along a path from a relaxed non-polar structure, at 0 K", "program": "The DFT code, with our own scripts for that structure, the path, the branch and the barrier", "known_error": "The error of these figures isn't known, since our tests against measurement counted no such run."}, "notes": ["Of two far references that were found, DFT was given only the one that a learned potential, PET-OMat, chose after relaxing each itself. No value here is the potential's.", "References were sought only in the crystal's primitive cell. An antipolar order that needs a larger cell wasn't tried, and could lie far lower, even below the crystal.", "The search can miss a real ferroelectric, as in our tests it did NaNO₂, which reverses by turning its groups.", "The remaining notes are on the crystal's structure and ground state.", "In our tests on thirteen oxides of pentavalent V, the gap in r²SCAN was from 13% narrower than the measured one to 30% wider, and more often wider."], "caution": "Some of these results are doubtful; see the notes after them.", "structure": {"cell": {"a": 8.074, "c": 6.941}, "sites": [["Ga", "9b", 0.1253, 0.8747, 0], ["V", "3a", 0, 0, 0.594], ["O", "3a", 0, 0, 0.8521], ["O", "9b", 0.2031, 0.7969, 0.774], ["O", "9b", 0.2201, 0.7799, 0.1869]], "relaxed_in": "r²SCAN", "starting_structure": "a calculated one, made by putting other elements into a structure from the Materials Project or the Crystallography Open Database and relaxing it with the learned potential PET-OMat"}, "values": {"spontaneous_polarisation_μC_per_cm2": null, "switching_barrier_upper_bound_meV_per_atom": null, "polar_well_depth_upper_bound_meV_per_atom": null, "ideal_switching_field_upper_bound_MV_per_cm": null}, "ground_state": {"method": "r²SCAN", "program": "dft", "energy_above_hull_meV_per_atom": 22, "magnetic_order": "none"}, "notes_on_the_results": {"notes": ["This run failed a check, so its figures are only in these notes, as calculated, and aren't given as values. The route that was found is so long and so high that it says little of the crystal's own polarisation.", "The polarisation came out as 16.2 μC/cm², along −c. The polarisation is the change from the reference, a non-polar structure halfway to the reversed crystal, on the one branch that the Berry phase follows over 10 points of a path from there to the crystal, which are interpolated and not relaxed. It is the charge that this route carries, and one that moves other atoms, or turns whole molecules, can give another size or the opposite sign.", "Relaxed with its symmetry held, the reference has space group R-3m, and came out 577 meV per atom above the crystal.", "With its own axes and origin, it has a = 7.266 Å and c = 7.928 Å, with Ga at 9d (0.5, 0, 0.5), V at 3b (0, 0, 0.5), O at 3a (0, 0, 0) and O at 18h (0.1224, 0.8776, 0.625).", "From the reference to the crystal, the crystal's sites move along the polarisation by Ga −0.10, V +0.41, O1 −0.52, O2 +0.12 and O3 +0.05 Å, measured from the mean of the O atoms. The largest shift in any direction is 1.20 Å, of O.", "Barrier to reversal: 577 meV per atom, since the reference is the top of the path. Another route could be easier.", "Ideal switching field: 2668 MV/cm, from the path's steepest slope of the energy against the polarisation, with the whole crystal turning over at once. That is 5.6 times the path's mean slope, against 1.5 in a simple double well. Much of it may therefore arise because the points between the ends aren't relaxed. Real crystals switch at far lower fields, by moving the walls between domains, if they don't break down first.", "The path has a gap at every point that was calculated, and the reference's is 1.10 eV.", "The search found only far references, which take a large shear, or a shift of over 1.2 Å for some atom or 0.56 Å as a root mean square. A real crystal may well not switch by so long a route.", "A path with a barrier of over 300 meV per atom doesn't show that a field could reverse the crystal."]}, "run_times": {"this_property": ["The learned potential PET-OMat, screening of polarisation-switching paths (11 atoms, 2 paths): 9 s on 4 vCPUs (Intel Xeon).", "r²SCAN relaxation, 2 runs (11 atoms, 80 k-points): 14 s (4 steps) and 21 s (11 steps) on 4 vCPUs (AMD EPYC).", "r²SCAN relaxation (11 atoms, 320 k-points, 2 steps): 7 s on 16 vCPUs (AMD EPYC).", "r²SCAN single point with band energies, 3 runs (11 atoms, 108 k-points): from 7 s (bands at 11 k-points) to 8 s (bands at 19 k-points) on 4 vCPUs (AMD EPYC), summing to 23 s.", "r²SCAN single point with Berry-phase polarisation, 2 runs (11 atoms, 8×8×8 k-mesh): 40 to 53 s each on 4 vCPUs (AMD EPYC).", "r²SCAN single point with Berry-phase polarisation, 8 runs (11 atoms, 8×8×8 k-mesh): 26 to 32 s each on 16 vCPUs (AMD EPYC), summing to 4.0 min.", "Together these used 77 vCPU-minutes."]}}